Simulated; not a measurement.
{"formula": "BaCrO4", "space_group": "Pnma", "property": "lattice thermal conductivity", "of": {"temperature_K": 300}, "method": {"name": "harmonic phonons by finite displacements in r²SCAN", "program": "Our DFT code for the forces and phonopy 4.13 for the interpolation, with our own scripts for the force constants and sums", "known_error": "In our tests of r²SCAN, 11 of 136 crystals with a measured structure had an imaginary mode, and in 7 crystals whose lowest mode was at 20i to 73i cm⁻¹, VASP's lay within 9 cm⁻¹ of it."}, "notes": ["The remaining notes are on the crystal's structure and ground state.", "In a chromate or an alkali metal's vanadate, the gap in r²SCAN can be too wide, as four were by 15 to 23% in our tests."], "caution": "Some of these results are doubtful; see the notes after them.", "structure": {"cell": {"a": 9.104, "b": 5.534, "c": 7.335}, "sites": [["Ba", "4c", 0.1836, 0.25, 0.1558], ["Cr", "4c", 0.058, 0.25, 0.6938], ["O", "4c", 0.1824, 0.25, 0.5335], ["O", "4c", 0.3908, 0.25, 0.8858], ["O", "8d", 0.0815, 0.0092, 0.8222]], "relaxed_in": "r²SCAN", "starting_structure": "a calculated one from the Materials Project"}, "values": {"conductivity_W_per_m_K": null}, "ground_state": {"method": "r²SCAN", "program": "our DFT code", "energy_above_hull_meV_per_atom": 0, "magnetic_order": "none"}, "notes_on_the_results": {"notes": ["No conductivity was calculated, since the Boltzmann equation needs every phonon to be real.", "There are imaginary modes at 2 of the 8 wavevectors that were calculated. The lowest calculated mode is 35i cm⁻¹ at Γ. It has 66% of its kinetic energy on O and 24% on Ba, and moves the atoms mostly along b. O moves furthest. So the crystal would distort at 0 K, unless zero-point motion prevents it. Heat can make such a structure stable, which harmonic phonons can't show."]}, "run_times": {"this_property": ["Our DFT code, r²SCAN single point (24 atoms, 64 k-points): 34 s on 4 vCPUs (AMD EPYC).", "Our DFT code, r²SCAN single point, 93 runs: from 12 s (24 atoms, 64 k-points) to 51 s (48 atoms, 32 k-points) on 16 vCPUs (AMD EPYC), summing to 47 min.", "Our DFT code, r²SCAN DFPT permittivity and Born charges with their ground state (24 atoms, 24 k-points, further k-points of its own for the field's response): 15 s on 16 vCPUs (AMD EPYC).", "phonopy, phonon spectrum and thermal properties from given force constants (24 atoms): 5 s on 4 vCPUs (AMD EPYC).", "phonopy, phonon density of states from given force constants (24 atoms): 2 s on 4 vCPUs (AMD EPYC).", "Together these used 13 vCPU-hours."]}}